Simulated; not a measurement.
{"material": "perovskite BaZrO₃ with 1 Al for Zr and 1 Nb for Zr in 8 formula units, in the lowest arrangement found, stress-free", "wanted": "its permittivity, soft modes and gap, as a capacitor's dielectric", "series": ["perovskite BaMO₃ with 1 Al for M and 1 Nb for M in 8 formula units, in the lowest arrangement found, stress-free: M changes", "perovskite BaZrO₃ with 1 M for Zr and 1 Nb for Zr in 8 formula units, in the lowest arrangement found, stress-free: M changes", "perovskite BaZrO₃ with 1 Al for Zr and 1 M for Zr in 8 formula units, in the lowest arrangement found, stress-free: M changes", "perovskite BaZrO₃ with 1 Al for Zr in 8 formula units, made neutral, in the lowest arrangement found, stress-free: what makes it neutral changes", "perovskite AZrO₃ with 1 Al for Zr and 1 Nb for Zr in 8 formula units, in the lowest arrangement found, stress-free: A changes"], "method": "Plane-wave PAW DFT in VASP 6.6.1 (a patched build, r10), at 0 K and without spin, in a neutral periodic cell, Ba₈Zr₆AlNbO₂₄. It has a cutoff of 600 eV, mostly the GW potentials, a correction for Pulay stress, and 8 k-points, moved a quarter of a step off Γ. The learned potential PET-MAD relaxed all 3 distinct arrangements of the added and missing atoms. It then searched for distortions from 40 shaken starts, and PBEsol relaxed its lowest 3 minima and went on from the lowest. Each functional relaxed the atoms and the lattice itself, and went on downhill wherever a vibration at Γ was unstable, alone or with a strain, whose stiffness was taken from the learned potential. So only distortions with this cell's period were tried. Force constants are by central differences: along all 117 directions in PBEsol, and along the soft and polar ones (27 in r²SCAN+rVV10 and 23 in the LDA) in the others, with PBEsol's between the rest. Optical permittivities and Born charges are by perturbation theory, which VASP doesn't have for meta-GGAs. So each permittivity that is labelled r²SCAN+rVV10 has that functional's structure and forces, but PBEsol's optical part and Born charges on that structure. For fields of 1 MV/cm, the atoms are relaxed at fixed strain under the field's forces on their zero-field Born charges, with the symmetry that the field leaves. Gaps are on a finer mesh through Γ. A hybrid's is for the r²SCAN+rVV10 structure, as PBEsol's gap there plus the hybrid's change from it on a coarse mesh. The dielectric-dependent hybrid is PBE0 with its share of exact exchange set to 1 over PBEsol's mean optical permittivity there.", "definitions": "Permittivities are relative and at fixed strain, for one domain with classical ions at 0 K, and have no part from moving walls, hopping defects or carriers. a, b and c are the conventional axes of the ideal perovskite structure, as this cell deforms them. Where it shears them, values along a, b and c are along the three perpendicular directions that lie nearest to them. A mean is a third of the trace. A numerical range is for every force constant being 0.1 eV/Å² stiffer or softer, and a permittivity is given as over a value where a direction that carries a dipole is too flat to resolve. The permittivity between two fields is the change in electric displacement over the change in field, each applied to the relaxed cell. An axis's soft mode is the lowest transverse vibration that gives at least a tenth of the ions' permittivity along it, or else the one that gives most. Where several give about a tenth, a slight change in the forces can change which that is. A negative frequency is an imaginary one. A polar distortion is one that allows a polarisation which the ions on their ideal sites wouldn't, and may be only a dopant's off-centring. Shifts are from the nearest ideal sites, less the anions' mean shift. Their polarisation has no part from the electrons, and includes that of the atoms that move around a dopant or vacancy, which isn't ferroelectricity. Space groups hold within 0.012 Å, and coordinations are Hoppe's effective ones. A cell's framework is the bonds of the cations on Zr's sites, up to 1.3 times each one's mean length. The cell counts as its phase while it keeps most of the ideal framework's bonds, gains few others, and keeps roughly its shape, so it may be tilted, distorted, or rebuilt around a dopant.", "known_errors": ["Against measurements, where the first method is judged by marks that were set beforehand. In these checks alone, a cell with any polar distortion counts as having a 1/ε of 0, since none of the measured crystals is ferroelectric.", "1/ε of zirconates, hafnates, scandates and like perovskites at room temperature, in r²SCAN+rVV10, PBEsol and the LDA: 22 values are off by a mean 10%, 13% and 11%, or with signs −2.5%, −8% and −2.3% (mark 20%). That passes.", "1/ε between undoped oxides or their axes, in r²SCAN+rVV10, PBEsol and the LDA: 20 changes are off by 23%, 24% and 26% of their mean size (mark 50%); the sign is right in 20, 20 and 20 of 20 (mark 80%). That passes. Scored again afterwards, with each polar cell's own permittivity: 20 changes are off by 24%, 26% and 26% of their mean size; the sign is right in 20, 19 and 20 of 20.", "1/ε with doping or alloying, in rutile, perovskites and MgO, where Al in rutile has only a sign, in r²SCAN+rVV10, PBEsol and the LDA: 7 changes are off by 132%, 122% and 136% of their mean size (mark 50%); the sign is right in 8, 5 and 7 of 10 (mark 80%). That misses. Scored again afterwards, with each polar cell's own permittivity: 7 changes are off by 62%, 72% and 63% of their mean size; the sign is right in 8, 6 and 7 of 10.", "The permittivity in a field has no check against measurements for such oxides.", "Undoped oxides' soft modes at room temperature, in r²SCAN+rVV10, PBEsol and the LDA: 11 values are off by a mean 17%, 27% and 15%, or with signs −14%, −27% and −9% (mark 15%). That misses.", "Undoped oxides' lattice constants at room temperature, in r²SCAN+rVV10, PBEsol and the LDA: 12 values are off by a mean 0.2%, 0.3% and 1.2%, or with signs −0.2%, −0.3% and −1.2% (mark 0.5%). That passes.", "Undoped oxides' optical permittivity, which for the first method is PBEsol's on its structure, in r²SCAN+rVV10, PBEsol and the LDA: 7 values are off by a mean 15%, 16% and 15%, or with signs 15%, 16% and 15% (mark 10%). That misses.", "Undoped oxides' gaps, mostly optical ones, in HSE06, the dielectric-dependent hybrid, r²SCAN+rVV10, PBEsol and the LDA: 18 values are off by a mean 8%, 6%, 29%, 42% and 40%, or with signs −2.6%, 3.0%, −29%, −42% and −40% (mark 10%); 11 changes are off by 38%, 20%, 38%, 48% and 43% of their mean size (mark 50%); the sign is right in 10, 11, 10, 9 and 10 of 11 (mark 80%). That passes.", "A ferroelectric cell's permittivity is that of one frozen domain. So a dopant or strain that makes it more polar can lower it here, and yet raise it at room temperature, by bringing the Curie point nearer. No such permittivity has a check against measurements.", "A finer k-mesh moved a soft mode's force constant by up to 0.1 eV/Å² in rutile, anatase and SrTiO₃, which is about 3% of a permittivity of 100, and 30% of one of 1,000. Equivalent axes can differ by as much. Four cases were repeated whole on finer meshes, which moved their gaps by under 1%.", "In the first 63 repeats in Quantum ESPRESSO, with other potentials, PBEsol's 1/ε differed by a median 3%. Soft crystals differed more: KTaO₃'s permittivity was about 330 here and 2,500 there, and BaO's 109 and 75.", "A doped cell is one arrangement, and not an average over them. So the arrangement, and the cell's shape, can decide the sign of a change, and of a trend with the share.", "The learned potential slightly favours polar forms. Of the first 135 cells that were searched again from another seed, two ended lower, by 1 and 4 meV per formula unit. "], "doubts": ["Some of these results are doubtful; see the notes after them."], "static_permittivity_along_a_b_c": {"r²SCAN+rVV10": [66.5, 66.5, 66.5], "LDA": [71.8, 71.8, 71.6]}, "mean_static_permittivity": {"r²SCAN+rVV10": 66.5, "LDA": 71.7}, "optical_permittivity_along_a_b_c": {"LDA": [4.99, 4.99, 5.0]}, "its_share_of_the_ions'_permittivity": {"r²SCAN+rVV10": [0.45, 0.45, 0.45], "LDA": [0.2, 0.2, 0.58]}, "gap_eV": {"r²SCAN+rVV10": 2.98, "LDA": 2.57, "HSE06": 3.98, "dielectric-dependent hybrid": 4.3}, "dielectric-dependent_hybrid's_share_of_exact_exchange": 0.2, "space_group": {"r²SCAN+rVV10": "Pm-3m", "PBEsol": "Pm-3m", "LDA": "P4/m"}, "a_b_c_A": {"r²SCAN+rVV10": [4.145, 4.145, 4.145], "LDA": [4.099, 4.099, 4.105]}, "angles_deg": {"r²SCAN+rVV10": [90.0, 90.0, 90.0], "LDA": [90.0, 90.0, 90.0]}, "volume_per_formula_unit_A3": {"r²SCAN+rVV10": 71.19, "LDA": 68.98}, "mean_polar_shift_of_Zr_along_a_b_c_A": {"r²SCAN+rVV10": [0.0, 0.0, 0.0], "LDA": [0.0, 0.0, 0.0]}, "mean_angle_at_the_anions_that_join_octahedra_deg": {"r²SCAN+rVV10": 180.0, "LDA": 176.9}, "saddles_that_it_left": {"LDA": ["Pm-3m, with a vibration of 35i per cm, for a gain of 0.34 meV per formula unit"]}, "what_explains_them_in_r²SCAN+rVV10": {"by_element": {"Ba": {"mean_bond_A": 2.924, "shortest_bond_A": 2.841, "coordination": 11.8, "largest_shift_A": 0.11}, "Zr": {"mean_bond_A": 2.092, "shortest_bond_A": 2.066, "coordination": 6.0, "largest_shift_A": 0.0}, "Al": {"mean_bond_A": 2.007, "shortest_bond_A": 2.007, "coordination": 6.0, "largest_shift_A": 0.0}, "Nb": {"mean_bond_A": 2.004, "shortest_bond_A": 2.004, "coordination": 6.0, "largest_shift_A": 0.0}, "O": {"largest_shift_A": 0.07}}, "framework's_bonds": {"ideal": 48, "lost": 0, "new": 0}, "valence_edge": {"over_the_mean_potential_at_the_oxygen_cores_eV": 121.96, "elements'_shares": {"O": 0.98}}, "conduction_edge": {"over_the_mean_potential_at_the_oxygen_cores_eV": 124.94, "elements'_shares": {"Nb": 0.48, "Zr": 0.41, "O": 0.08}}}, "changes": {"from": "perovskite BaZrO₃, stress-free", "1000 over the mean static permittivity": {"r²SCAN+rVV10": -5.6, "LDA": -6.6, "methods_agree_on_the_sign": "yes"}, "the permittivity between fields of ±1 MV/cm along the most polarisable axis": {"r²SCAN+rVV10": 12.6, "LDA": 17.0, "methods_agree_on_the_sign": "yes"}, "the gap, in eV": {"r²SCAN+rVV10": -0.76, "LDA": -0.71, "HSE06": -0.77, "dielectric-dependent hybrid": -0.77, "methods_agree_on_the_sign": "yes"}}, "r²SCAN+rVV10_structure": {"cell_A": [[8.289, 0.0, 0.0], [0.0, 8.289, 0.0], [0.0, 0.0, 8.289]], "fractional_positions": {"Ba": "0.0077 0.0077 0.9923; 0.0077 0.0077 0.5077; 0.0077 0.4923 0.9923; 0.0077 0.4923 0.5077; 0.4923 0.0077 0.9923; 0.4923 0.0077 0.5077; 0.4923 0.4923 0.9923; 0.4923 0.4923 0.5077", "Zr": "0.2500 0.2500 0.2500; 0.2500 0.7500 0.2500; 0.2500 0.7500 0.7500; 0.7500 0.2500 0.2500; 0.7500 0.2500 0.7500; 0.7500 0.7500 0.7500", "Al": "0.2500 0.2500 0.7500", "Nb": "0.7500 0.7500 0.2500", "O": "0.2500 0.2500 0.9921; 0.9992 0.2500 0.2500; 0.2500 0.9992 0.2500; 0.2500 0.2500 0.5079; 0.0079 0.2500 0.7500; 0.2500 0.0079 0.7500; 0.2500 0.7500 0.0008; 0.9918 0.7500 0.2500; 0.2500 0.5008 0.2500; 0.2500 0.7500 0.4992; 0.9992 0.7500 0.7500; 0.2500 0.4921 0.7500; 0.7500 0.2500 0.0008; 0.5008 0.2500 0.2500; 0.7500 0.9918 0.2500; 0.7500 0.2500 0.4992; 0.4921 0.2500 0.7500; 0.7500 0.9992 0.7500; 0.7500 0.7500 0.0082; 0.5082 0.7500 0.2500; 0.7500 0.5082 0.2500; 0.7500 0.7500 0.4918; 0.5008 0.7500 0.7500; 0.7500 0.5008 0.7500"}}, "notes_on_the_results": {"doubts": ["In PBEsol and the LDA a vibration is so flat that the space group, and the directions of any tilts or polarisation, aren't settled."]}, "run_times": ["a search with the learned potential PET-MAD (40 atoms): 201 s on 16 vCPUs (AMD EPYC).", "PBEsol relaxation in VASP, 4 runs (40 atoms): 218 to 962 s each on 32 vCPUs (AMD EPYC).", "PBEsol forces on displaced atoms in VASP (40 atoms): 1,397 s on 32 vCPUs (AMD EPYC).", "r²SCAN+rVV10 relaxation in VASP, 2 runs (40 atoms): 1,266 to 2,006 s each on 32 vCPUs (Intel Xeon).", "PBEsol permittivity and Born charges by perturbation theory in VASP, 2 runs (40 atoms): 1,693 to 2,556 s each on 32 vCPUs (AMD EPYC).", "r²SCAN+rVV10 forces on displaced atoms in VASP, 2 runs (40 atoms): 794 to 1,914 s each on 32 vCPUs (AMD EPYC, Intel Xeon).", "r²SCAN+rVV10 relaxation under constant forces in VASP (40 atoms): 1,989 s on 32 vCPUs (Intel Xeon).", "r²SCAN+rVV10 levels on a fine mesh in VASP (40 atoms): 954 s on 32 vCPUs (Intel Xeon).", "PBEsol relaxation under constant forces in VASP (40 atoms): 550 s on 32 vCPUs (Intel Xeon).", "PBEsol levels on a fine mesh in VASP, 2 runs (40 atoms): 471 to 529 s each on 32 vCPUs (Intel Xeon).", "LDA relaxation in VASP, 2 runs (40 atoms): 368 to 440 s each on 32 vCPUs (Intel Xeon).", "LDA forces on displaced atoms in VASP, 4 runs (40 atoms): 158 to 1,404 s each on 32 vCPUs (AMD EPYC, Intel Xeon).", "LDA permittivity and Born charges by perturbation theory in VASP (40 atoms): 1,331 s on 32 vCPUs (AMD EPYC).", "LDA relaxation under constant forces in VASP (40 atoms): 551 s on 32 vCPUs (AMD EPYC).", "LDA levels on a fine mesh in VASP (40 atoms): 492 s on 32 vCPUs (Intel Xeon).", "HSE06 single point in VASP (40 atoms): 1,046 s on 32 vCPUs (AMD EPYC).", "dielectric-dependent hybrid single point in VASP (40 atoms): 769 s on 32 vCPUs (Intel Xeon)."]}